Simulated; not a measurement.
{"formula": "AlN", "space_group": "P6_3mc", "property": "point defect", "of": {"defect": "N vacancy"}, "method": {"name": "DD-RSH-CAM supercell at one k-point, with the atoms relaxed from where r²SCAN left them after a search in PBEsol, and corrected for its size, with r²SCAN's changes of energy in a larger supercell of 156 atoms", "program": "VASP 6.6.1, with our DFT code for the band gap and the permittivities, and pydefect 0.10.1 for the correction", "known_error": "Seven anion vacancies' levels were 0.2 eV from measured ones on average; those tests had no larger supercell and no relaxation in the hybrid."}, "notes": ["Charges from +3 to −3 were calculated, in a supercell of 64 atoms whose images lie 9.6 Å apart. There, at one mean-value k-point, away from Γ, VASP relaxed 19 defect structures with PBEsol, and then, with r²SCAN, the best at each charge that the defect held. A relaxation stops, often at its first step in the second functional, once it is predicted to gain under 4 meV more in the first or 8 meV in the second, and that gain is counted. One that runs out of steps may have up to 50 meV left. The size correction (after Kumagai and Oba) uses a static permittivity of 7.7 to 9.1 by axis.", "The remaining notes are on the crystal's structure and ground state.", "The gap in r²SCAN is typically 20 to 30% too narrow, by our tests."], "caution": "Some of these results are doubtful; see the notes after them.", "structure": {"cell": {"a": 3.107, "c": 4.979}, "sites": [["Al", "2b", "1/3", "2/3", 0], ["N", "2b", "1/3", "2/3", 0.3816]], "relaxed_in": "r²SCAN", "starting_structure": "a measured one from the Crystallography Open Database"}, "values": {"host_band_gap_eV": 6.47, "stable_charges": [3, 2, 1, 0, -1, -2], "transition_levels": [{"charges": "+3/+2", "above_valence_band_eV": 1.45, "below_conduction_band_eV": 5.02}, {"charges": "+2/+1", "above_valence_band_eV": 1.59, "below_conduction_band_eV": 4.88}, {"charges": "+1/0", "above_valence_band_eV": 4.91, "below_conduction_band_eV": 1.56}, {"charges": "0/-1", "above_valence_band_eV": 5.45, "below_conduction_band_eV": 1.02}, {"charges": "-1/-2", "above_valence_band_eV": 6.09, "below_conduction_band_eV": 0.38}], "capture_of_a_carrier": {"charge_before": 2, "captures": "electron", "zero_phonon_line_eV": 4.88, "relaxation_energy_eV": 1.16, "mean_phonon_energy_meV": 59, "huang_rhys_factor": 19.5, "classical_barrier_to_nonradiative_capture_eV": 2.98, "emission_peak_if_radiative_eV": 3.72, "emission_width_at_300_K_eV": 0.68}}, "ground_state": {"method": "r²SCAN", "program": "our DFT code", "energy_above_hull_meV_per_atom": 0, "magnetic_order": "none"}, "notes_on_the_results": {"notes": ["VASP then relaxed the perfect cell and seven of the defect's structures in DD-RSH-CAM, on the same lattice. The perfect cell's atoms hardly moved. The valence-band top is the perfect cell's highest level, moved by r²SCAN's step from its k-point to the true top, and the gap of 6.5 eV is DD-RSH-CAM's by our DFT code. DD-RSH-CAM's share of exact exchange falls from 100% at short range to 24% at long range, which is the inverse of the crystal's electronic permittivity, and is half way between at 0.3 Å.", "With r²SCAN, VASP also relaxed the states that are stable or nearly so in a larger supercell, of 156 atoms whose images lie 12.3 Å apart, and corrected them likewise. That changed their energies by −0.06 eV at +3, +0.01 eV at +2, +0.02 eV at +1, +0.03 eV at 0, +0.05 eV at −1, +0.13 eV at −2 and +0.21 eV at −3. DD-RSH-CAM wasn't run in that cell, and its energies at those charges are given the same changes.", "As the Fermi level rises through the gap, the defect's charge goes from +3 to +2, then +1, then 0, then −1, then −2. (+3/+2) lies 1.45 eV above the valence-band top and 5.02 eV below the conduction-band bottom. (+2/+1) lies 1.59 eV above the valence-band top and 4.88 eV below the conduction-band bottom. (+1/0) lies 4.91 eV above the valence-band top and 1.56 eV below the conduction-band bottom. (0/−1) lies 5.45 eV above the valence-band top and 1.02 eV below the conduction-band bottom. (−1/−2) lies 6.09 eV above the valence-band top and 0.38 eV below the conduction-band bottom.", "Counting from the valence-band top, the study from r²SCAN's energies, in HSE06's gap of 5.6 eV, has (+3/+2) at 0.85 eV; (+2/+1) at 1.05 eV; (+1/0) at 4.27 eV; (0/−1) at 4.96 eV; (−1/−2) at 5.43 eV. That puts (+3/+2) 4.75 eV, (+2/+1) 4.55 eV, (+1/0) 1.33 eV, (0/−1) 0.64 eV and (−1/−2) 0.17 eV below HSE06's conduction-band bottom.", "At a charge of +3, its 4 nearest Al (at first 1.89 Å away) move by 0.4 to 0.6 Å outwards. At a charge of +2, with one unpaired electron, its 4 nearest Al (at first 1.89 Å away) move about 0.25 Å outwards. At a charge of +1, its 4 nearest Al (at first 1.89 Å away) move about 0.05 Å outwards. At a charge of 0, with one unpaired electron, its 4 nearest Al (at first 1.89 Å away) move by under 0.05 Å on average. At a charge of −1, its 4 nearest Al (at first 1.89 Å away) move about 0.05 Å inwards.", "The defect's own relaxation in DD-RSH-CAM gained 0.01 eV at +3, 0.01 eV at +2, 0.00 eV at +1, 0.02 eV at 0, 0.00 eV at −1, 0.01 eV at −2 and 0.02 eV at −3.", "At a charge of +2 the defect can capture an electron from the conduction-band bottom, which frees 4.88 eV. The atoms then move, by 2.3 amu^½ Å in mass-weighted distance, and give 1.16 eV to phonons, so the emission peaks at 3.72 eV. Of that relaxation, 0.21 eV is the correction for the cell's size, mostly for the ions' polarisation beyond it. The motion and its forces are only those within the cell. By the forces that set off that motion, the phonons' mean energy is 59 meV, and so the Huang–Rhys factor is 20. That makes the band 0.62 eV wide at half its height in the cold, and 0.68 eV at 300 K. The two states' parabolas cross 3.0 eV up, which is the classical barrier to capture without light. Any error in DD-RSH-CAM's gap passes into these energies. Stiff modes rule the phonons' mean energy, so the Huang–Rhys factor is a lower bound. This hybrid's light wasn't checked against measurement.", "The charge +2 is stable by only 0.07 eV, which is within this method's error, so it may not be stable at all.", "The remaining notes are on the crystal's structure and ground state.", "Only estimates put some other structures of this formula higher, so one may still be lower. They rest partly on a stored DFT result in our DFT code's r²SCAN, and partly on structures that a learned potential relaxed, and DFT didn't."]}, "run_times": {"this_property": ["Our DFT code, r²SCAN DFPT permittivity and Born charges with their ground state (4 atoms, 320 k-points, 320-point k-mesh for the density and further k-points of its own for the field's response): 12 s on 4 vCPUs (Intel Xeon).", "Our DFT code, RPA@r²SCAN dielectric matrix at one q-point with its ground state (4 atoms, 18 k-points, 374 empty bands, 150 eV screening cutoff): 3 s on 4 vCPUs (AMD EPYC).", "Our DFT code, DD-RSH-CAM single point (4 atoms, 144 k-points): 3 s on 16 vCPUs (AMD EPYC).", "Our DFT code, r²SCAN single point (4 atoms, 320 k-points): 4 s on 4 vCPUs (AMD EPYC).", "Our DFT code, HSE06 single point (4 atoms, 144 k-points): 3 s on 16 vCPUs (AMD EPYC).", "Our DFT code, r²SCAN single point with band energies (4 atoms, 600 k-points, bands at 4 k-points): 4 s on 4 vCPUs (AMD EPYC).", "Our DFT code, r²SCAN DFPT Γ-point phonons, permittivity and Born charges with their ground state (4 atoms, 320 k-points, 320-point k-mesh for the density and further k-points of its own for the field's response): 8 s on 4 vCPUs (Intel Xeon).", "pydefect, finite-size charge corrections, 36 runs: 2 to 4 s each on 4 vCPUs, summing to 76 s.", "Its runs, timed or not, include those on the perfect crystal, and the semilocal search for the defect's structures."]}}